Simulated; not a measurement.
{"formula": "LiTl2SbO6", "space_group": "R3", "property": "orbital make-up of the electronic states", "method": {"name": "r²SCAN, with Löwdin's projections of the states", "program": "our DFT code", "known_error": "In our tests on 61 crystals, our DFT code and VASP agreed within 0.05 eV on a centre and 1 point on a share nine times in ten, but another choice of orbitals often changes a share by 10 to 60% of itself, and typically moves a centre by 0.1 eV, or by 0.3 for an early metal's d and 0.7 for a metal's p."}, "notes": ["Our DFT code projects the states on free atoms' orbitals, made orthogonal by Löwdin's method, and our own script averages over energy, so counts and shares are approximate.", "A shell's centre is the mean energy of the middle 80% of its filled states, over all its element's atoms, and its marks are the means around their 10% and 90% points. Its count includes its share of the bonds, so a formally empty shell has one too.", "What a shell has below the lowest energy that is counted, as in the 2s bands of N, O and F, is left out, so its count can be short.", "Energies are from the valence-band top, and states are counted down to −12 eV, or −17 for Tl 6s and Sb 5s. A shell may have gaps between its marks, so its centre is a mean and needn't be a level. Weight in a distant band can pull a mark far out, and the centre too.", "The shares of the highest filled and the lowest empty state are means over any states that are degenerate with them. Those within 0.3 eV can differ, since a flatter band nearby can outweigh that state.", "The rest of the states lies in shells that aren't named, such as most elements' outer s, or in no orbital, as between the atoms. Most metals' empty p shells aren't projected on, so their neighbours' counts and shares take in part of that weight.", "These states are calculated without spin–orbit coupling, which would split Sb 5p and Tl 6p.", "The remaining notes are on the crystal's structure and ground state.", "The gap in r²SCAN is typically 20 to 30% too narrow, by our tests."], "structure": {"cell": {"a": 5.495, "c": 14.312}, "sites": [["Li", "3a", 0, 0, 0], ["Tl", "3a", 0, 0, 0.2307], ["Tl", "3a", 0, 0, 0.7342], ["Sb", "3a", 0, 0, 0.5156], ["O", "9b", 0.0301, 0.7311, 0.6044], ["O", "9b", 0.0518, 0.3373, 0.1106]], "relaxed_in": "r²SCAN", "starting_structure": "a calculated one from the Alexandria database"}, "values": {"filled_shells": {"Tl 6s": {"electrons_per_atom": 0.8, "centre_eV": -5.02, "lower_mark_eV": -6.1, "upper_mark_eV": -3.1}, "Tl 6p": {"electrons_per_atom": 0.7, "centre_eV": -2.66, "lower_mark_eV": -4.7, "upper_mark_eV": -1.2}, "Sb 5s": {"electrons_per_atom": 0.7, "centre_eV": -7.24, "lower_mark_eV": -8.5, "upper_mark_eV": -6.4}, "Sb 5p": {"electrons_per_atom": 1.1, "centre_eV": -3.96, "lower_mark_eV": -6.1, "upper_mark_eV": -2.7}, "O 2p": {"electrons_per_atom": 5.0, "centre_eV": -1.96, "lower_mark_eV": -5.4, "upper_mark_eV": -0.3}}, "shares_within_0.3_eV_of_the_valence_band_top_percent": {"O 2p": 95, "the rest": 5}, "shares_within_0.3_eV_of_the_conduction_band_bottom_percent": {"O 2p": 37, "Tl 6s": 28, "Sb 5s": 4, "Tl 6p": 2, "Sb 5p": 1, "the rest": 28}, "shares_of_the_highest_filled_state_percent": {"O 2p": 95, "the rest": 5}, "shares_of_the_lowest_empty_state_percent": {"O 2p": 34, "Tl 6s": 29, "Sb 5s": 5, "Sb 5p": 1, "the rest": 32}}, "ground_state": {"method": "r²SCAN", "program": "our DFT code", "energy_above_hull_meV_per_atom": 29, "magnetic_order": "none"}, "run_times": {"this_property": ["Our DFT code, r²SCAN single point with density of states (10 atoms, 6×6×6 k-mesh, 12×12×12 k-mesh for the density of states): 28 s on 16 vCPUs (Intel Xeon)."]}}